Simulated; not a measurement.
{"formula": "C9H8OS", "space_group": "P2_12_12_1", "property": "orbital make-up of the electronic states", "method": {"name": "r²SCAN+rVV10, with Löwdin's projections of the states", "program": "our DFT code", "known_error": "In our tests on 61 crystals, our DFT code and VASP agreed within 0.05 eV on a centre and 1 point on a share nine times in ten, but another choice of orbitals often changes a share by 10 to 60% of itself, and typically moves a centre by 0.1 eV, or by 0.3 for an early metal's d and 0.7 for a metal's p."}, "notes": ["Our DFT code projects the states on free atoms' orbitals, made orthogonal by Löwdin's method, and our own script averages over energy, so counts and shares are approximate.", "A shell's centre is the mean energy of the middle 80% of its filled states, over all its element's atoms, and its marks are the means around their 10% and 90% points. Its count includes its share of the bonds, so a formally empty shell has one too.", "Energies are from the valence-band top, and states are counted down to −12 eV. A shell may have gaps between its marks, so its centre is a mean and needn't be a level. Weight in a distant band can pull a mark far out, and the centre too.", "The shares of the highest filled and the lowest empty state are means over any states that are degenerate with them. Those within 0.3 eV can differ, since a flatter band nearby can outweigh that state.", "The rest of the states lies in shells that aren't named, such as most elements' outer s, or in no orbital, as between the atoms.", "The remaining notes are on the crystal's structure and ground state.", "In a crystal of molecules, the gap in r²SCAN+rVV10 was typically 35 to 45% narrower than by G₀W₀ in our tests."], "caution": "Some of these results are doubtful; see the notes after them.", "values": {"filled_shells": {"C 2p": {"electrons_per_atom": 2.9, "centre_eV": -4.54, "lower_mark_eV": -9.2, "upper_mark_eV": -1.0}, "H 1s": {"electrons_per_atom": 0.7, "centre_eV": -6.0, "lower_mark_eV": -10.0, "upper_mark_eV": -3.3}, "O 2p": {"electrons_per_atom": 4.8, "centre_eV": -2.73, "lower_mark_eV": -6.2, "upper_mark_eV": -0.3}, "S 3p": {"electrons_per_atom": 2.8, "centre_eV": -4.75, "lower_mark_eV": -8.0, "upper_mark_eV": -0.6}}, "shares_within_0.3_eV_of_the_valence_band_top_percent": {"C 2p": 44, "O 2p": 30, "S 3p": 16, "H 1s": 2, "the rest": 8}, "shares_within_0.3_eV_of_the_conduction_band_bottom_percent": {"C 2p": 90, "S 3p": 2, "H 1s": 1, "O 2p": 1, "the rest": 7}, "shares_of_the_highest_filled_state_percent": {"C 2p": 60, "O 2p": 20, "S 3p": 13, "H 1s": 1, "the rest": 6}, "shares_of_the_lowest_empty_state_percent": {"C 2p": 90, "S 3p": 2, "H 1s": 1, "the rest": 7}}, "structure": {"cell": {"a": 5.624, "b": 10.84, "c": 13.028}, "sites": [["C", "4a", 0.0468, 0.2466, 0.0955], ["C", "4a", 0.0658, 0.1214, 0.0769], ["C", "4a", 0.1127, 0.5426, 0.3887], ["C", "4a", 0.1496, 0.793, 0.3502], ["C", "4a", 0.1737, 0.2881, 0.8151], ["C", "4a", 0.1679, 0.9218, 0.3326], ["C", "4a", 0.1717, 0.376, 0.5393], ["C", "4a", 0.1928, 0.4137, 0.8342], ["C", "4a", 0.1792, 0.0322, 0.3209], ["H", "4a", 0.0239, 0.2515, 0.7724], ["H", "4a", 0.0604, 0.4782, 0.806], ["H", "4a", 0.0652, 0.4405, 0.5841], ["H", "4a", 0.1843, 0.3092, 0.0693], ["H", "4a", 0.1408, 0.5983, 0.0411], ["H", "4a", 0.2195, 0.0849, 0.0368], ["H", "4a", 0.1431, 0.2824, 0.5674], ["H", "4a", 0.1908, 0.1307, 0.3129], ["O", "4a", 0.2358, 0.6844, 0.8472], ["S", "4a", 0.0747, 0.3804, 0.4077]], "relaxed_in": "r²SCAN+rVV10", "starting_structure": "a measured one from the Crystallography Open Database"}, "ground_state": {"method": "r²SCAN+rVV10", "program": "our DFT code", "energy_above_hull_meV_per_atom": 310, "magnetic_order": "none"}, "notes_on_the_results": {"notes": ["What a shell has below the lowest energy that is counted, as in the 2s bands of N, O and F, is left out, so its count can be short. That limit may run through a band here, so the marks and centres of H 1s may depend on it.", "The remaining notes are on the crystal's structure and ground state.", "Its volume ends 8% smaller than in the measured structure from which it began. The calculation leaves out thermal and zero-point expansion."]}, "run_times": {"this_property": ["Our DFT code, r²SCAN+rVV10 single point with density of states (76 atoms, 45 k-points, 250-point k-mesh for the density of states): 6.3 min on 16 vCPUs (Intel Xeon)."]}}